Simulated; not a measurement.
{"formula": "Ga3AlAs4", "space_group": "P-43m", "property": "point defect", "of": {"defect": "O on As's site"}, "method": {"name": "r²SCAN supercell at one k-point, searched from several starting structures in PBEsol, corrected for its size, and set against HSE06's band edges", "program": "VASP 6.6.1, with our DFT code for the band edges and the permittivity, and pydefect 0.10.1 for the correction", "known_error": "Twenty donors' levels were 0.15 eV from measured ones on average, but the seven deeper than 0.1 eV were 0.4 off and the worst 1.4; formation energies were 0.5 eV off for Schottky and Frenkel pairs, nearly all in halides, and a like calculation of neutral oxygen vacancies was 0.8 eV off."}, "notes": ["Charges from +1 to −1 were calculated, in a supercell of 48 atoms whose images lie 9.8 Å apart. There, at one mean-value k-point, away from Γ, VASP relaxed ten defect structures with PBEsol, and then, with r²SCAN, the best at each charge that the defect held. A relaxation stops, often at its first step in the second functional, once it is predicted to gain under 4 meV more in the first or 8 meV in the second, and that gain is counted. One that runs out of steps may have up to 50 meV left. The size correction (after Kumagai and Oba) uses a static permittivity of 12.6.", "O₂ is taken as no richer than at 1000 K and 1 bar, and all else is at 0 K.", "Only the nearest neighbours are listed, so longer bonds may be left out.", "The remaining notes are on the crystal's structure and ground state.", "The gap in r²SCAN is typically 20 to 30% too narrow, by our tests."], "caution": "Some of these results are doubtful; see the notes after them.", "values": {"host_band_gap_eV": 1.66, "stable_charges": [1, -1], "further_charges_may_be_stable": true, "transition_levels": [{"charges": "+1/-1", "above_valence_band_eV": 1.09, "below_conduction_band_eV": 0.57}], "formation_energy_with_fermi_level_at_valence_band_top_eV": {"+1": 2.71, "0": 3.81, "-1": 4.88}, "formation_energy_with_fermi_level_in_mid_gap_eV": 3.54, "growth_for_these_energies": {"favours_the_defect": "most", "chemical_potentials_from_elements_at_0_K_eV": {"O": -5.28, "As": -0.91}, "in_equilibrium_with": ["elemental Ga", "solid GaAs from the Materials Project", "solid Al₂O₃ from the Materials Project"]}}, "structure": {"cell": {"a": 5.671}, "sites": [["Ga", "3c", 0, 0.5, 0.5], ["Al", "1a", 0, 0, 0], ["As", "4e", 0.2498, 0.2498, 0.2498]], "relaxed_in": "r²SCAN", "starting_structure": "an ordered model of a disordered alloy, made by putting other elements into a structure from the Materials Project or the Crystallography Open Database and relaxing it with the learned potential PET-OMat"}, "ground_state": {"method": "r²SCAN", "program": "our DFT code", "energy_above_hull_meV_per_atom": 3, "magnetic_order": "none"}, "notes_on_the_results": {"notes": ["Aligned by the mean electrostatic potential, HSE06's valence-band top lies 0.18 eV below r²SCAN's, and its conduction-band bottom 0.20 eV above r²SCAN's, whose gap is 1.28 eV with the supercell's settings. Unless it is said below, a deep level stays put while those edges move, so its depth changes by that edge's shift.", "With r²SCAN, VASP also ran the states that are stable or nearly so in a larger supercell, of 96 atoms whose images lie 13.9 Å apart, but at a charge of 0, a carrier that was held in the first cell didn't stay localised there. So they all keep the first cell's energies, of which that state's is less sure than usual.", "The level (+1/−1) takes more than one electron at once, but there the charge 0 lies 0.01 eV higher, so near that a negative U isn't shown.", "At a charge of +1, it has 1 Al at 1.85 Å and 2 Ga at 2.06 Å, where As had 1 Al at 2.45 Å and 3 Ga at 2.46 Å, and lies 0.5 Å off the site. At a charge of −1, it has 1 Al at 1.86 Å and 2 Ga at 1.99 Å, where As had 1 Al at 2.45 Å and 3 Ga at 2.46 Å, and lies 0.9 Å off the site, and one Al atom has moved 0.9 Å towards the defect's site.", "These energies put the crystal 3 meV per atom above its competing phases of other formulas, which is within the functional's error, so it is taken as level with them, which narrows the chemical potentials' range or fixes them.", "The following capture's numbers are only for information, and aren't settled, since a carrier didn't stay localised in the larger supercell. At a charge of −1 the defect can capture a hole from the valence-band top, which frees 1.07 eV. The atoms then move, by 7.2 amu^½ Å in mass-weighted distance, and give 0.76 eV to phonons, so the emission peaks at 0.31 eV. Of that relaxation, 0.03 eV is the correction for the cell's size, mostly for the ions' polarisation beyond it. The motion and its forces are only those within the cell. By the forces that set off that motion, the phonons' mean energy is 23 meV, and so the Huang–Rhys factor is 33. That makes the band 0.31 eV wide at half its height in the cold, and 0.48 eV at 300 K. The two states' parabolas cross 0.03 eV up, which is the classical barrier to capture without light. Any error in HSE06's gap passes into these energies. This capture is at the level (0/−1), 1.07 eV above the valence-band top and 0.59 eV below the conduction-band bottom. That isn't among the levels above, since the state at a charge of 0 misses being stable by 0.01 eV where it comes nearest. In that state, with one unpaired electron and 44% of the atoms' spin on one Ga, it has 1 Al at 1.84 Å and 2 Ga at 2.06 Å, where As had 1 Al at 2.45 Å and 3 Ga at 2.46 Å, and lies 0.6 Å off the site."]}, "run_times": {"this_property": ["Our DFT code, r²SCAN single point (8 atoms, 54 k-points): 5 s on 4 vCPUs (AMD EPYC).", "Our DFT code, HSE06 single point with band energies (8 atoms, 5×5×5 k-mesh, bands at 1 k-point): 34 s on 16 vCPUs (AMD EPYC).", "Our DFT code, r²SCAN single point with band energies (8 atoms, 5×5×5 k-mesh, bands at 4 k-points): 5 s on 4 vCPUs (AMD EPYC).", "Our DFT code, r²SCAN DFPT Γ-point phonons, permittivity and Born charges with their ground state (8 atoms, 128 k-points, 432-point k-mesh for the density and further k-points of its own for the field's response): 35 s on 16 vCPUs (AMD EPYC).", "pydefect, finite-size charge corrections, 15 runs: 2 to 3 s each on 4 vCPUs, summing to 35 s.", "Its runs, timed or not, include those on the perfect crystal, and any on an element, but not those behind its hull of competing phases."]}}